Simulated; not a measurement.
{"formula": "Sr2AgGa4Sn3", "space_group": "P-4m2", "property": "relaxed structure and formation energy", "method": {"name": "r²SCAN", "program": "dft", "known_error": "On alloys and other crystals with few anions or none in our tests, it missed measured formation enthalpies by 0.05 eV per atom and volumes by 1.5% on average. Its competing phases and elements may have used any of our builds. Put on one zero, their energies agreed within 0.13 meV per atom in nine of ten, but about one magnetic run in fifty ended in another state."}, "notes": ["A learned potential took the relaxation's first steps, and DFT finished it. No distortion of lower symmetry was looked for, except any that an order of spins or orbitals brings, so the crystal may be unstable against one.", "The values with spin–orbit coupling rest on a further run, with no atom moved. All the others leave it out.", "The hull is built from a list of measured and predicted phases of these elements, in the same method. Most of those were relaxed by a learned potential and then loosely by DFT, which in a few left the potential's cell as it was.", "In our tests the cohesive energies of 22 transition metals missed by 0.4 eV per atom on average, and a compound carries its elements' errors in proportion.", "The states at the Fermi level are averaged over about 0.1 eV.", "A label such as Ga1 counts that element's sites, in the structure's order.", "The formation energy is relative to fcc Sr (ferromagnetic in r²SCAN, unlike the real metal; the moments lower that metal by about 8 meV per Sr atom), fcc Ag, α-Ga and grey Sn.", "Our list of phases has no other structure of this formula, so none was compared.", "r²SCAN puts grey tin, the reference for Sn, about 0.1 eV per atom too far below white tin, the metal (against the real difference in Mehl et al., arXiv:2010.07168). So a metal's formation energy can be about 0.1 eV too high for each Sn atom, as our fit to measured intermetallics also finds, with a wide scatter. That changes its energy above the hull only where elemental Sn is a competing phase."], "values": {"formation_energy_eV_per_atom": -0.335, "energy_above_hull_meV_per_atom": 90, "cohesive_energy_eV_per_atom": 3.09, "band_gap_eV": 0.0, "states_at_fermi_level_per_eV_per_atom": 0.36, "unenhanced_sommerfeld_coefficient_mJ_per_K2_per_mol_of_atoms": 0.84, "density_g_per_cm3": 6.1, "volume_Å3_per_atom": 25.01, "magnetic_order": "none", "formation_energy_with_spin_orbit_eV_per_atom": -0.335, "band_gap_with_spin_orbit_eV": 0.0, "states_at_fermi_level_with_spin_orbit_per_eV_per_atom": 0.36, "dimensions_of_bonding": 3, "is_polar": false, "nearest_neighbours_Å": {"Ga–Sn": 2.68, "Ag–Ga": 2.75, "Sr–Ag": 3.58}, "neighbours": {"Sr": "2 Ag at 3.58 Å, 6 Sn (2 at 3.58 and 4 at 3.66 Å) and 8 Ga (4 at 3.63 and 4 at 3.67 Å) [1 more Sn at 4.20 Å]", "Ag": "4 Ga at 2.75 Å, 4 Sn at 3.39 Å and 4 Sr at 3.58 Å [distorted cuboctahedron]", "Ga1 and Ga2": "4 Sn at 2.78 Å, 4 Ga at 3.39 Å and 4 Sr at 3.67 Å", "Ga3": "3 Sn (1 at 2.68 and 2 at 2.75 Å), 2 Ag at 2.75 Å and 4 Sr at 3.63 Å", "Sn1": "4 Ga at 2.75 Å, 4 Ag at 3.39 Å and 4 Sr at 3.58 Å [distorted cuboctahedron]", "Sn2": "5 Ga (1 at 2.68 and 4 at 2.78 Å) and 4 Sr at 3.66 Å [1 more Sr at 4.20 Å]"}, "lowest_mixture_of_other_formulas": [{"formula": "SrGa4", "space_group": "I4/mmm", "share_of_atoms": 0.5, "formation_energy_eV_per_atom": -0.479, "structure_is_from": "the Materials Project"}, {"formula": "SrAg2Sn2", "space_group": "I4/mmm", "share_of_atoms": 0.25, "formation_energy_eV_per_atom": -0.381, "structure_is_from": "the Materials Project"}, {"formula": "SrSn2", "space_group": "P6_3mc", "share_of_atoms": 0.15, "formation_energy_eV_per_atom": -0.604, "structure_is_by_analogy": true}, {"formula": "Sn", "share_of_atoms": 0.1}], "energy_above_that_mixture_meV_per_atom": 90}, "structure": {"cell": {"a": 4.79, "c": 10.902}, "sites": [["Sr", "2g", 0, 0.5, 0.2443], ["Ag", "1a", 0, 0, 0], ["Ga", "1c", 0.5, 0.5, 0.5], ["Ga", "1d", 0, 0, 0.5], ["Ga", "2g", 0, 0.5, 0.8753], ["Sn", "1b", 0.5, 0.5, 0], ["Sn", "2g", 0, 0.5, 0.6294]], "relaxed_in": "r²SCAN", "before_relaxation": {"source": "a calculated one from the Alexandria database", "space_group": "P-4m2", "cell": {"a": 4.816, "c": 11.14}, "sites": [["Sr", "2g", 0, 0.5, 0.2435], ["Ag", "1a", 0, 0, 0], ["Ga", "1c", 0.5, 0.5, 0.5], ["Ga", "1d", 0, 0, 0.5], ["Ga", "2g", 0, 0.5, 0.8757], ["Sn", "1b", 0.5, 0.5, 0], ["Sn", "2g", 0, 0.5, 0.6321]]}}, "notes_on_the_results": {"notes": ["No moments survive from a start with parallel spins."]}, "run_times": {"relaxation_and_ground_state": ["The learned potential PET-MAD, first guess at the structure, which DFT may not use (10 atoms): 17 s on 4 vCPUs (AMD EPYC).", "r²SCAN single point, 4 runs (10 atoms): from 15 s (75 k-points, spin-polarised) to 49 s (128 k-points, spin-polarised, light settings) on 4 vCPUs, summing to 1.9 min.", "r²SCAN relaxation (10 atoms, 144 k-points, 5 steps): 88 s on 4 vCPUs (Intel Xeon).", "r²SCAN relaxation (10 atoms, 384 k-points, 4 steps): 20 s on 16 vCPUs (Intel Xeon).", "r²SCAN single point with band energies (10 atoms, 192 k-points, bands at 101 k-points): 15 s on 16 vCPUs (Intel Xeon).", "r²SCAN single point with density of states (10 atoms, 72 k-points, 576-point k-mesh for the density of states): 23 s on 4 vCPUs (AMD EPYC).", "r²SCAN+SOC single point with density of states (10 atoms, 72 k-points, 576-point k-mesh for the density of states): 25 s on 16 vCPUs (AMD EPYC).", "Together these used 32 vCPU-minutes."]}}